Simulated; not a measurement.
{"formula": "KEuSiS4", "space_group": "P2_1", "property": "a calculation that gave no result", "of": {"calculation": "magnetocrystalline anisotropy", "settings": {"functional": "r2SCAN", "self-consistent": true}}, "method": {"name": "magnetocrystalline anisotropy, for the crystal as relaxed in r²SCAN", "program": "dft"}, "notes": ["The remaining notes are on the crystal's structure and ground state.", "r²SCAN puts Eu's filled 4f levels too high, which narrows the gap of a compound of divalent Eu or closes it, and its volume can be 5% too small. It also binds trivalent Eu too weakly, by about 0.6 eV for each Eu atom beyond its usual error, in our test against measurement.", "Beside the open 4f shell of trivalent Ce, Eu or Yb, the gap in r²SCAN usually opens at the 4f levels, and was 4 to 8 times too narrow in our tests on five oxides.", "r²SCAN can choose the wrong magnetic order, or give one to a crystal that really has none."], "caution": "The crystal's structure or ground state is in some doubt; see the notes after the results.", "structure": {"cell": {"a": 6.569, "b": 6.721, "c": 8.583, "beta": 107.27}, "sites": [["K", "2a", 0.2308, 0, 0.4341], ["Eu", "2a", 0.2665, 0.0304, 0.9449], ["Si", "2a", 0.2822, 0.482, 0.1807], ["S", "2a", 0.0856, 0.4328, 0.9378], ["S", "2a", 0.0894, 0.4787, 0.3373], ["S", "2a", 0.4833, 0.7539, 0.772], ["S", "2a", 0.4654, 0.7469, 0.2064]], "relaxed_in": "r²SCAN", "starting_structure": "a measured one from the Crystallography Open Database"}, "ground_state": {"method": "r²SCAN", "program": "dft", "energy_above_hull_meV_per_atom": 0, "magnetic_order": "ferromagnetic", "kind_of_order_is_decided_in_this_method": false}, "notes_on_the_results": {"notes": ["The anisotropy is not settled, since the spins' response to spin–orbit coupling comes out unstable. An unstable response may be the method's fault, or the calculated collinear order may be no minimum.", "The remaining notes are on the crystal's structure and ground state.", "Its Eu has a moment of about 6 μB, which marks it as trivalent, or nearly so. The real trivalent ion has no moment in its ground state, since its orbital moment, which is left out here, cancels its spin. r²SCAN also puts its one empty majority-spin 4f level at or just above the Fermi level, which closes any real gap or makes it far too narrow.", "The magnetic order is undecided, since the lowest states are too close to rank with confidence."]}, "run_times": {"this_calculation": ["r²SCAN single point with force-theorem magnetic anisotropy, stopped by an error, 3 runs (14 atoms, 120 k-points, spin-polarised): 2.8 to 3.9 min each on 16 vCPUs (AMD EPYC), summing to 10 min."]}}